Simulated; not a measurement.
{"formula": "YNi2Ga3", "space_group": "P6/mmm", "property": "optical response and colour of a metal", "method": {"name": "r²SCAN", "program": "dft", "known_error": "In our tests on 21 metals, its reflectance near 633 nm missed the measured one by 4 percentage points in the median, but by 19 to 28 in copper, TiN and AuAl₂, and in an earlier test by 38 in VN."}, "notes": ["The spectrum is that of independent particles, without local fields or spin–orbit coupling. The free electrons' damping isn't calculated, but taken as 0.1 eV. The transitions between bands are smeared by 0.1 eV, and their lifetimes, which would smooth peaks and dips, are left out.", "A reflectance is a flat surface's at normal incidence, and the colour is that of its mirror reflection in daylight. They and ε are means over polarisations. The film is free-standing and has that mean ε, and the sunlight is AM1.5G. The sphere is far smaller than the wavelength, and a value for a range is a mean over photon energy.", "The lowest plasmon is taken as the first energy at which ε₁ rises through zero with an ε₂ under 2, or under 5 if that zero is sharp. The strongest peak of energy loss can lie far higher. Over 8 eV ε₁ often grazes zero, so the plasmon can be many eV wide, and another zero could have counted. Its energy hasn't been tested against measurement."], "values": {"unscreened_plasma_energy_of_free_electrons_eV": 5.02, "least_unscreened_plasma_energy_over_polarisations_eV": 4.96, "polarisation_of_plasmon_and_onset": "none, as they are those of the mean ε", "lowest_plasmon_eV": 14.92, "interband_onset_eV": null, "reflectance_percent": {"450 nm": 43, "550 nm": 45, "633 nm": 52, "650 nm": 51}, "permittivity_at_633_nm": {"ε1": 1.6, "ε2": 19}, "interband_ε2": {"0.5 eV": 79, "0.75 eV": 26, "1 eV": 13, "1.25 eV": 9.5, "1.5 eV": 9.6, "2 eV": 18, "3 eV": 13, "5 eV": 10}, "colour_CIELAB": {"L*": 74, "a*": 5, "b*": 3, "C*": 6}, "sunlight_absorbed_by_an_opaque_piece_percent": 44, "daylight_through_a_10_nm_film_percent": 31, "width_of_hyperbolic_range_eV": 0.0, "absorption_of_a_small_sphere_in_water_um2_per_um3": {"400 to 700 nm": 16, "700 to 1350 nm": 8.8}, "mean_interband_ε2_from_800_to_2500_nm": 21}, "structure": {"cell": {"a": 5.181, "c": 3.966}, "sites": [["Y", "1a", 0, 0, 0], ["Ni", "2c", "1/3", "2/3", 0], ["Ga", "3g", 0.5, 0, 0.5]], "relaxed_in": "r²SCAN", "starting_structure": "a calculated one from the Alexandria database"}, "ground_state": {"method": "r²SCAN", "program": "dft", "energy_above_hull_meV_per_atom": 6, "magnetic_order": "none"}, "notes_on_the_results": {"notes": ["The free electrons' plasma energy is 5.02 eV (5.0 across c and 5.1 along c). The mean ε₁ first rises through zero at 1.46 eV, but with an ε₂ of 10 that is too damped to count as a plasmon. The lowest zero that is sharp, or has little loss, is the plasmon at 14.92 eV.", "Up to 8 eV, the mean ε₂ of the transitions between bands has local peaks of 19 at 1.9 eV and 14 at 4.0 eV. It is already over 1 at 0.3 eV, the lowest energy that is looked at, so no onset is given. A clear window, in which it stays under 1 just above the plasmon, is looked for only where the plasmon lies under 5 eV.", "At 633 nm, depending on the polarisation, it reflects 51% across c and 54% along c, a contrast of 3 points.", "Between 0.5 and 5 eV, a small sphere of it in water absorbs with its most prominent peak at 1.45 eV, where its cross-section for each volume is 13 μm² per μm³ and ε is −3.8 + 10i for the polarisation that absorbs most. By 5 eV that cross-section has risen further, to 47. The sphere's plasmon needs ε₁ near −3.5 and a small ε₂.", "From 2.15 eV to 2.71 eV, ε₁ is negative for one polarisation and positive for another, and that is the widest of several such stretches. But to count as hyperbolic it has to be larger in size than ε₂ in both, and no such range is 0.05 eV wide. Within that stretch it comes nearest at 2.28 eV, where ε is 2.3 + 11i across c and −2.4 + 17i along c."]}, "run_times": {"this_property": ["r²SCAN single point with independent-particle optics (6 atoms, 891 k-points, 89 bands, k·p interpolation between the k-points): 31 s on 4 vCPUs (AMD EPYC)."]}}